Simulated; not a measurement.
{"formula": "Cs2TmLuS4", "space_group": "P-3m1", "property": "refractive index and optical absorption", "method": {"name": "r²SCAN+rVV10 by independent particles, moved to HSE06's gap, without excitons, local fields, phonons or spin–orbit coupling", "program": "our DFT code", "known_error": "We have no test with 4f electrons held in the core, and in our tests on 54 other crystals with direct gaps over 1.2 eV, it missed the refractive index measured below the gap by 3% on average."}, "notes": ["The 4f electrons of Tm are held in the core, so every transition from or to them is missing, and the real crystal can absorb light below these onsets.", "The onsets share the error of HSE06's gap. In our tests on six semiconductors with 4f electrons in the core, HSE06's gap was narrower than the measured one, mostly an edge of absorption, by 0.35 eV on average and by up to 0.6.", "The remaining notes are on the crystal's structure and ground state.", "Tm is calculated as trivalent, with its 4f electrons held in the core, so their moment and levels are left out. Its PAW file is pslibrary's, regenerated with an added f projector that was set by agreement with VASP.", "Tm's empty 4f level may really lie below the conduction band, and narrow the gap.", "The gap in r²SCAN+rVV10 is usually too narrow, unless a real 4f level lies inside it."], "structure": {"cell": {"a": 3.983, "c": 15.968}, "sites": [["Cs", "2d", "1/3", "2/3", 0.2505], ["Tm", "1a", 0, 0, 0], ["Lu", "1b", 0, 0, 0.5], ["S", "2d", "1/3", "2/3", 0.5898], ["S", "2d", "1/3", "2/3", 0.9092]], "relaxed_in": "r²SCAN+rVV10", "starting_structure": "a calculated one from the Open Quantum Materials Database"}, "values": {"refractive_index_at_long_wavelengths": 2.19, "electronic_permittivity": 4.79, "refractive_index_at_589_nm": 2.28, "refractive_index_at_589_nm_by_polarisation": {"across c": 2.3, "along c": 2.25}, "birefringence_at_long_wavelengths": 0.042, "birefringence_at_589_nm": 0.051, "abbe_number": 17, "onset_of_direct_absorption_at_1_per_μm_eV": 3.87, "onset_above_band_gap_eV": 0.83, "onset_of_direct_absorption_at_10_per_μm_eV": 4.01, "direct_absorption_at_589_nm_per_μm": 0, "efficiency_of_an_ideal_solar_cell_0.5_μm_thick_by_direct_absorption_percent": 0.1}, "ground_state": {"method": "r²SCAN+rVV10", "program": "our DFT code", "energy_above_hull_meV_per_atom": 0, "magnetic_order_without_4f_moments": "none"}, "notes_on_the_results": {"notes": ["Every transition is moved up by 0.67 eV, which makes the least direct gap 3.87 eV, as in HSE06. The band gap in HSE06 is 3.05 eV, and without phonons nothing is absorbed between the two.", "The transition across r²SCAN+rVV10's least direct gap, at M, is allowed: its Kane energy 2|p|²/m is 2.74 eV, as a mean over polarisations (2.4 across c and 3.4 along c). That is summed over the 2 transitions within about 0.03 eV of the lowest.", "Up to 11 eV, the mean ε₂, smoothed by 0.1 eV, has peaks of 5.4 at 5.0 eV, 8.1 at 7.3 eV and 7.7 at 8.3 eV.", "Sunlight (AM1.5G) offers 1.6 mA/cm² above the band gap of 3.05 eV, of which a film 500 nm thick on a mirror, with no reflection at its front, absorbs 0.0 by direct transitions. With only the radiative loss of a perfect absorber with that gap, a film's efficiency would be 0.1%. With so indirect a gap a real film also absorbs with a phonon's help, as silicon does, and could be far more efficient."]}, "run_times": {"this_property": ["Our DFT code, HSE06 single point with band energies (8 atoms, 72 k-points, bands at 1 k-point): 53 s on 16 vCPUs (Intel Xeon).", "Our DFT code, r²SCAN+rVV10 single point with independent-particle optics (8 atoms, 98 k-points, 89 bands, k·p interpolation between the k-points): 36 s on 4 vCPUs (Intel Xeon).", "Our DFT code, r²SCAN+rVV10 single point with independent-particle optics (8 atoms, 98 k-points, 1 k-point for the optics, 28 empty bands): 22 s on 4 vCPUs (Intel Xeon).", "Together these used 18 vCPU-minutes."]}}